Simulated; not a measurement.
{"formula": "LiFeGe2O6", "space_group": "C2/c", "property": "orbital make-up of the electronic states", "method": {"name": "r²SCAN+U (U = 2.5 eV on Fe), with Löwdin's projections of the states", "program": "our DFT code", "known_error": "In our tests on eleven compounds of Cr to Ni, VASP's U, which acts on other orbitals than our DFT code's, gave the d states 1 to 9 points more of the valence edge, in one made the lowest empty state another band's, and moved the d states' centre up by up to 0.4 eV and the anion's p down by up to 0.6 in the five where those were compared, while another choice of orbitals often changes a share by 10 to 60% of itself."}, "notes": ["Our DFT code projects the states on free atoms' orbitals, made orthogonal by Löwdin's method, and our own script averages over energy, so counts and shares are approximate.", "A shell's centre is the mean energy of the middle 80% of its filled states, over all its element's atoms, and its marks are the means around their 10% and 90% points. Its count includes its share of the bonds, so a formally empty shell has one too.", "What a shell has below the lowest energy that is counted, as in the 2s bands of N, O and F, is left out, so its count can be short.", "Energies are from the valence-band top, and states are counted down to −12 eV, or −17 for Ge 4s. A shell may have gaps between its marks, so its centre is a mean and needn't be a level. Weight in a distant band can pull a mark far out, and the centre too.", "The U lowers the filled states of the shell that it acts on and raises the empty ones, so these figures depend on its size.", "The shares of the highest filled and the lowest empty state are means over any states that are degenerate with them. Those within 0.3 eV can differ, since a flatter band nearby can outweigh that state.", "The rest of the states lies in shells that aren't named, such as most elements' outer s, or in no orbital, as between the atoms. Most metals' empty p shells aren't projected on, so their neighbours' counts and shares take in part of that weight.", "The remaining notes are on the crystal's structure and ground state.", "In our tests on oxides, the gap in r²SCAN with a U missed measured ones by 0.5 eV on average, and was about as often too wide as too narrow.", "r²SCAN+U can choose the wrong magnetic order, or give one to a crystal that really has none."], "caution": "The crystal's structure or ground state is in some doubt; see the notes after the results.", "structure": {"cell": {"a": 10.215, "b": 8.601, "c": 5.544, "beta": 110.65}, "sites": [["Li", "4e", 0, 0.2249, 0.25], ["Fe", "4e", 0, 0.5951, 0.25], ["Ge", "8f", 0.2131, 0.093, 0.7458], ["O", "8f", 0.1033, 0.4084, 0.1463], ["O", "8f", 0.1413, 0.0296, 0.4217], ["O", "8f", 0.1439, 0.2773, 0.714]], "relaxed_in": "r²SCAN+U (U = 2.5 eV on Fe)", "starting_structure": "a calculated one from the Materials Project"}, "values": {"filled_shells": {"Fe 3d": {"electrons_per_atom": 5.6, "centre_eV": -5.39, "lower_mark_eV": -6.8, "upper_mark_eV": -1.5}, "Ge 4s": {"electrons_per_atom": 0.5, "centre_eV": -7.52, "lower_mark_eV": -8.7, "upper_mark_eV": -4.7}, "Ge 4p": {"electrons_per_atom": 1.0, "centre_eV": -4.36, "lower_mark_eV": -6.4, "upper_mark_eV": -2.0}, "O 2p": {"electrons_per_atom": 5.1, "centre_eV": -2.6, "lower_mark_eV": -6.0, "upper_mark_eV": -0.7}}, "shares_within_0.3_eV_of_the_valence_band_top_percent": {"O 2p": 81, "Fe 3d": 15, "Ge 4p": 1, "the rest": 3}, "shares_within_0.3_eV_of_the_conduction_band_bottom_percent": {"Fe 3d": 89, "O 2p": 8, "Ge 4s": 1, "Ge 4p": 1, "the rest": 2}, "shares_of_the_highest_filled_state_percent": {"O 2p": 83, "Fe 3d": 13, "Ge 4p": 1, "the rest": 3}, "shares_of_the_lowest_empty_state_percent": {"Fe 3d": 91, "O 2p": 6, "Ge 4p": 1, "Ge 4s": 1, "the rest": 1}}, "ground_state": {"method": "r²SCAN+U", "program": "our DFT code", "energy_above_hull_meV_per_atom": 16, "magnetic_order": "antiferromagnetic"}, "notes_on_the_results": {"notes": ["The remaining notes are on the crystal's structure and ground state.", "Another structure of this formula, a measured one (COD 9013617) in space group P2_1/c, lies 9 meV per atom below the crystal."]}, "run_times": {"this_property": ["Our DFT code, r²SCAN+U single point with density of states (40 atoms, 45 k-points, 420-point k-mesh for the density of states, spin-polarised): 7.1 min on 16 vCPUs (AMD EPYC)."]}}